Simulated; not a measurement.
{"material": "amorphous Ni₆₀Zr₂₆Al₁₄", "family": "amorphous metals", "design": {"base": "Ni", "second": "Al", "second_percent": 14, "third": "Zr", "third_percent": 26, "fourth": null, "fourth_percent": 0}, "nominal_atomic_percent": {"Al": 14.0, "Ni": 60.0, "Zr": 26.0}, "method": "One cell of this glass, which learned potentials quenched from the melt and DFT then relaxed. One cell's values scatter about the glass's. So fast a quench leaves more disorder than a real glass has, and the composition may really crystallise or unmix. VASP then calculated the cells in r²SCAN at one k-point, without spin. A cell counts as relaxed if no force is over 0.15 eV/Å. For the moduli, our DFT code relaxed the atoms of this cell further, to a tolerance of 0.01 eV/Å, in r²SCAN at one k-point, at VASP's volume and with spin treated as in VASP. No atom moved by more than 0.04 Å. Our DFT code then relaxed the atoms again under each of six strains, at ±1%. A cell gives no moduli if an atom then moves by over 0.15 Å. One k-point is coarse for a metal, so a finer mesh could move the moduli either way. The moduli are Voigt's averages, an upper bound. Neighbours are counted within the mean of their solid-angle shells, and their means are over the atoms. The mean bond length averages each kind of bond's median. The formation energy is from the elements' crystals and molecules, whose runs had their own cutoff and k-meshes, with no correction.", "check_against_measurements": {"summary": "Against measurements on amorphous metals, this method's mean error, and its root-mean-square error in a change, were: density 3% high and 9% (31 cases); Young's modulus 9% low and 17% (58 cases, and 2 with no value). Over amorphous materials of all sorts, they were 1% high and 2% for 50 bond lengths, and 1% high and 13% for 53 coordination numbers. No formation energy or thermal conductivity was compared. Magnetisations were compared almost only for alloys rich in Fe, Co and Ni. The spins start parallel, so a dilute alloy can keep a moment here and really be no ferromagnet, as Co₄₅Y₅₅ did, with 0.12 T. Moduli for which DFT relaxed the atoms under strain, as here, weren't compared with measurements. In those that were, a learned potential proposed how the atoms shift, which relaxes them less fully, and so gives stiffer values. So this record's method is probably further below measured moduli, on average, than that comparison shows.", "properties": {"density": {"bar": "missed, with an error in a change of 9%, against a bar of 5.5% and 80% for predicting no change", "least_change_taken_as_resolved": "10%"}, "Young's modulus": {"bar": "unchecked", "least_change_taken_as_resolved": "22%"}}}, "atoms_in_the_cell": {"Al": 14, "Ni": 60, "Zr": 26}, "density_g_per_cm3": 7.417, "youngs_modulus_gpa": 106.773, "mean_coordination": 11.94, "mean_bond_length_angstrom": 2.691, "formation_energy_ev_per_atom": -0.4, "bulk_modulus_gpa": 158.552, "shear_modulus_gpa": 38.469, "failures": [], "structure_from_the_learned_potential": {"cubic_cell_side_angstrom": 11.223, "positions_angstrom": {"Al": [[0.028, 6.93, 2.714], [3.546, 4.917, 9.02], [7.202, 7.08, 1.816], [0.753, 9.413, 0.28], [10.01, 5.859, 10.025], [8.371, 9.796, 2.358], [0.646, 10.776, 3.963], [2.314, 3.824, 2.594], [0.341, 7.75, 6.968], [0.122, 2.016, 10.166], [5.686, 6.977, 9.035], [8.434, 2.366, 4.733], [2.767, 1.197, 3.545], [7.552, 4.559, 0.791]], "Ni": [[10.881, 8.109, 9.378], [5.621, 3.748, 7.718], [1.992, 2.606, 8.972], [10.79, 9.312, 2.435], [9.437, 5.998, 1.146], [2.71, 3.491, 4.93], [5.558, 6.308, 0.318], [10.337, 9.926, 7.589], [8.394, 3.759, 9.924], [4.346, 7.722, 4.664], [10.696, 0.377, 5.904], [4.259, 10.921, 2.361], [1.482, 0.264, 10.517], [9.283, 0.248, 3.863], [4.396, 9.032, 9.488], [3.192, 10.081, 0.211], [9.346, 2.654, 2.446], [8.971, 7.628, 3.195], [10.48, 10.584, 9.938], [7.712, 6.453, 10.382], [7.822, 10.903, 11.219], [10.005, 3.476, 0.299], [1.561, 11.184, 1.791], [10.763, 3.932, 8.855], [1.175, 10.002, 6.338], [3.015, 10.018, 4.678], [3.49, 3.155, 7.244], [0.486, 7.018, 0.322], [5.162, 1.11, 7.162], [7.414, 2.543, 6.819], [2.583, 8.047, 6.23], [5.637, 3.136, 0.69], [4.744, 7.519, 2.275], [6.941, 3.34, 2.891], [6.109, 10.584, 8.75], [0.919, 8.44, 4.541], [10.613, 6.566, 5.15], [0.475, 4.685, 4.38], [3.771, 4.568, 0.355], [2.309, 6.103, 1.843], [8.382, 6.529, 5.873], [4.92, 0.259, 4.723], [0.658, 2.345, 1.47], [8.425, 10.754, 8.819], [11.199, 4.572, 2.056], [7.789, 2.118, 0.609], [10.209, 6.015, 7.6], [4.56, 2.459, 2.721], [9.174, 1.419, 10.091], [6.743, 8.258, 6.079], [5.452, 0.775, 0.124], [3.379, 7.134, 8.201], [7.037, 4.487, 5.329], [5.99, 4.614, 9.957], [6.658, 6.694, 4.191], [0.759, 0.525, 8.174], [1.189, 6.287, 9.031], [7.033, 8.809, 9.888], [4.362, 2.834, 9.794], [9.719, 4.226, 6.009]], "Zr": [[4.958, 5.885, 6.347], [6.757, 1.811, 9.305], [1.231, 4.522, 7.004], [3.185, 7.217, 10.938], [9.26, 8.486, 0.098], [5.244, 2.717, 5.152], [8.529, 8.156, 8.018], [5.032, 5.093, 2.758], [5.673, 9.43, 0.626], [7.383, 11.163, 6.358], [2.497, 8.791, 2.495], [6.761, 0.864, 2.574], [6.068, 9.284, 3.87], [4.61, 9.485, 6.859], [8.924, 5.051, 3.579], [3.115, 1.781, 0.672], [10.152, 0.466, 1.205], [1.27, 4.504, 10.977], [0.06, 2.339, 4.164], [2.354, 6.194, 4.423], [9.613, 9.127, 5.099], [7.835, 5.007, 7.911], [1.752, 9.384, 8.798], [9.781, 1.919, 7.561], [3.766, 0.442, 9.2], [2.374, 1.072, 6.331]]}}, "structure_relaxed_by_dft": {"cubic_cell_side_angstrom": 11.197, "positions_angstrom": {"Al": [[0.028, 6.938, 2.757], [3.583, 4.928, 9.005], [7.175, 7.011, 1.83], [0.737, 9.375, 0.288], [9.962, 5.84, 10.003], [8.35, 9.801, 2.334], [0.697, 10.74, 3.974], [2.317, 3.805, 2.557], [0.33, 7.777, 6.946], [0.078, 2.021, 10.119], [5.712, 6.967, 9.012], [8.431, 2.333, 4.723], [2.744, 1.156, 3.507], [7.52, 4.512, 0.812]], "Ni": [[10.853, 8.051, 9.345], [5.613, 3.745, 7.73], [1.884, 2.698, 8.883], [10.762, 9.314, 2.442], [9.431, 5.972, 1.146], [2.858, 3.572, 4.852], [5.514, 6.236, 0.359], [10.309, 9.953, 7.555], [8.353, 3.739, 9.918], [4.368, 7.733, 4.71], [10.687, 0.384, 5.853], [4.248, 10.9, 2.32], [1.425, 0.276, 10.524], [9.295, 0.268, 3.813], [4.376, 9.054, 9.468], [3.192, 10.074, 0.165], [9.305, 2.68, 2.401], [8.929, 7.624, 3.158], [10.405, 10.528, 9.908], [7.671, 6.443, 10.427], [7.776, 10.864, 0.001], [9.998, 3.506, 0.283], [1.518, 11.15, 1.771], [10.708, 3.938, 8.79], [1.237, 10.009, 6.345], [3.06, 9.986, 4.655], [3.509, 3.117, 7.239], [0.481, 6.97, 0.356], [5.202, 1.046, 7.1], [7.42, 2.523, 6.821], [2.573, 7.986, 6.252], [5.582, 3.056, 0.697], [4.71, 7.453, 2.324], [6.943, 3.319, 2.896], [6.027, 10.596, 8.779], [0.949, 8.424, 4.541], [10.599, 6.551, 5.179], [0.498, 4.669, 4.399], [3.725, 4.522, 0.417], [2.312, 6.088, 1.831], [8.359, 6.534, 5.892], [4.928, 0.26, 4.675], [0.675, 2.359, 1.41], [8.342, 10.706, 8.8], [0.031, 4.601, 2.035], [7.747, 2.073, 0.63], [10.206, 6.017, 7.595], [4.522, 2.461, 2.778], [9.103, 1.413, 10.044], [6.725, 8.25, 6.117], [5.362, 0.636, 0.04], [3.392, 7.14, 8.23], [7.061, 4.444, 5.348], [5.981, 4.592, 9.938], [6.633, 6.613, 4.214], [0.791, 0.554, 8.157], [1.223, 6.304, 9.028], [7.012, 8.804, 9.87], [4.271, 2.863, 9.805], [9.738, 4.185, 5.999]], "Zr": [[4.938, 5.859, 6.355], [6.691, 1.844, 9.28], [1.291, 4.589, 7.002], [3.185, 7.22, 10.909], [9.219, 8.471, 0.093], [5.279, 2.704, 5.185], [8.518, 8.166, 8.015], [5.033, 5.044, 2.786], [5.669, 9.319, 0.672], [7.409, 11.067, 6.353], [2.521, 8.802, 2.468], [6.662, 0.844, 2.561], [6.126, 9.204, 3.872], [4.567, 9.53, 6.836], [8.91, 5.045, 3.599], [3.125, 1.731, 0.675], [10.134, 0.468, 1.163], [1.276, 4.494, 10.91], [0.054, 2.333, 4.062], [2.397, 6.196, 4.384], [9.636, 9.095, 5.061], [7.845, 4.997, 7.899], [1.725, 9.392, 8.804], [9.77, 1.892, 7.54], [3.636, 0.575, 9.045], [2.342, 1.128, 6.229]]}}, "run_times": ["tight r²SCAN relaxation in our DFT code, 6 runs (100 atoms): 28 to 100 s each on 16 vCPUs (AMD EPYC, Intel Xeon).", "r²SCAN relaxations in our DFT code at a strain of each sign, 26 runs (100 atoms): 53 to 164 s each on 16 vCPUs (AMD EPYC, Intel Xeon)."]}